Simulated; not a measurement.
{"formula": "AgGaS2", "space_group": "Pna2_1", "property": "point defect", "of": {"defect": "Eu on Ag's site"}, "method": {"name": "HSE06 supercell at one k-point, with the atoms held where r²SCAN left them after a search in PBEsol, and corrected for its size", "program": "VASP 6.6.1, with our DFT code for the band gap and the permittivities, and pydefect 0.10.1 for the correction", "known_error": "Levels of a 4f shell weren't checked against measurement, but in r²SCAN Eu's lay 1.1 and 2.9 eV nearer the valence band, in two crystals, than an empirical model of spectra puts them."}, "notes": ["Charges from +2 to 0 were calculated, in a supercell of 64 atoms whose images lie 12.3 Å apart. There, at one mean-value k-point, away from Γ, VASP relaxed ten defect structures with PBEsol, and then, with r²SCAN, the best at each charge that the defect held. A relaxation stops, often at its first step in the second functional, once it is predicted to gain under 4 meV more in the first or 8 meV in the second, and that gain is counted. One that runs out of steps may have up to 50 meV left. The size correction (after Kumagai and Oba) uses a static permittivity of 8.7 to 9.1 by axis.", "Each charge's spin was set by Hund's rule.", "The remaining notes are on the crystal's structure and ground state.", "r²SCAN puts Cu's and Ag's filled d levels too high, so such a compound's gap is typically 0.6 to 1.1 eV too narrow, and can close."], "caution": "Some of these results are doubtful; see the notes after them.", "structure": {"cell": {"a": 6.631, "b": 8.043, "c": 6.478}, "sites": [["Ag", "4a", 0.0856, 0.1263, 0], ["Ga", "4a", 0.0689, 0.6261, 0.008], ["S", "4a", 0.0589, 0.6083, 0.6545], ["S", "4a", 0.1001, 0.1404, 0.6097]], "relaxed_in": "r²SCAN", "starting_structure": "a guess, made by putting other elements into another crystal's structure, and relaxing or resizing it with learned potentials"}, "values": {"stable_charges": null, "transition_levels": null}, "ground_state": {"method": "r²SCAN", "program": "our DFT code", "energy_above_hull_meV_per_atom": 0, "magnetic_order": "none"}, "notes_on_the_results": {"notes": ["VASP then ran HSE06 on three of the defect's structures and on the perfect cell, with the atoms held. Those are the states that were stable in r²SCAN or might become so, with any other spin that lay lowest in PBEsol but that neither of the two could hold, and the hybrid hasn't tested any other charge. The valence-band top is the perfect cell's highest level, moved by r²SCAN's step from its k-point to the true top, and the gap of 2.4 eV is HSE06's by our DFT code.", "Its levels in HSE06 aren't settled, since not every run finished soundly.", "Counting from the valence-band top, the study from r²SCAN's energies, in the same gap, has (+1/0) not settled.", "These further numbers aren't settled. By HSE06's own states, at +1 and 0, the charge is +1 throughout the gap.", "Another form of this crystal is 3 meV per atom lower, so this one may be unstable to a distortion that this supercell can't hold."]}, "run_times": {"this_property": ["Our DFT code, r²SCAN single point (16 atoms, 36 k-points): 17 s on 4 vCPUs (AMD EPYC).", "Our DFT code, HSE06 single point with band energies (16 atoms, 36 k-points, bands at 1 k-point): 1.8 min on 16 vCPUs (AMD EPYC).", "Our DFT code, r²SCAN single point with band energies (16 atoms, 64 k-points, bands at 4 k-points): 21 s on 4 vCPUs (AMD EPYC).", "Our DFT code, r²SCAN DFPT Γ-point phonons, permittivity and Born charges with their ground state (16 atoms, 48 k-points, further k-points of its own for the field's response): 1.9 min on 16 vCPUs (AMD EPYC).", "pydefect, finite-size charge corrections, 8 runs: 2 s each on 4 vCPUs, summing to 16 s.", "Its runs, timed or not, include those on the perfect crystal, and the semilocal search for the defect's structures."]}}